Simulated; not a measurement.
{"formula": "Ca3Nb4O12F2", "space_group": "R-3m", "property": "dielectric response", "method": {"name": "r²SCAN perturbation theory, at 0 K", "program": "dft", "known_error": "In our tests against measurements, in r²SCAN, electronic permittivities under 5, in transition metals' compounds, were typically 10% off (4 crystals)."}, "notes": ["The indices and the reflectance, at normal incidence, hold well below the gap and above the vibrations, and the polarisability is by Clausius and Mossotti's relation. A single permittivity is a mean over directions, and the single index and the reflectance follow from the mean electronic permittivity. The principal indices are listed lowest first, and the birefringence is their spread.", "Tensors have x along a and y in the plane of a and b, and a Born tensor is that of the atom at its site's listed position, with a row for each direction of the field. An element's sites are numbered in the structure's order.", "The listed frequencies are harmonic, at Γ and transverse, with each degenerate set given once, and a negative one is imaginary. Stability away from Γ wasn't calculated.", "The remaining notes are on the crystal's structure and ground state.", "In a wide-gap oxide of Ti, V, Nb, Ta, Mo or W, the gap in r²SCAN is typically 0 to 15% below the measured edge of absorption, by our tests."], "caution": "Some of these results are doubtful; see the notes after them.", "structure": {"cell": {"a": 7.425, "c": 17.81}, "sites": [["Ca", "9d", 0.5, 0, 0.5], ["Nb", "3b", 0, 0, 0.5], ["Nb", "9e", 0.5, 0, 0], ["O", "18h", 0.1234, 0.8766, 0.6913], ["O", "18h", 0.1304, 0.8696, 0.4417], ["F", "6c", 0, 0, 0.1379]], "relaxed_in": "r²SCAN", "starting_structure": "a calculated one from the Materials Project"}, "values": {"static_permittivity": null, "electronic_permittivity": 4.72, "ionic_permittivity": null, "refractive_index": 2.17, "principal_refractive_indices": [2.121, 2.198, 2.198], "birefringence": 0.077, "reflectance_below_the_gap": 0.137, "electronic_polarisability_Å3_per_formula_unit": 37.5, "static_permittivity_tensor": null, "electronic_permittivity_tensor": [[4.83, 0, 0], [0, 4.83, 0], [0, 0, 4.5]], "born_charges_e": [{"site": "Ca", "mean": 2.48, "tensor": [[2.61, 0, 0], [0, 2.38, 0.26], [0, 0.37, 2.45]]}, {"site": "Nb1", "mean": 7.95, "tensor": [[7.47, 0, 0], [0, 7.47, 0], [0, 0, 8.92]]}, {"site": "Nb2", "mean": 8.27, "tensor": [[6.85, 0, 0], [0, 10.55, -0.13], [0, -0.53, 7.42]]}, {"site": "O1", "mean": -3.19, "tensor": [[-2.66, -2.21, -0.24], [-2.21, -5.22, 0.14], [-0.28, 0.16, -1.68]]}, {"site": "O2", "mean": -3.08, "tensor": [[-2.91, 0.88, 1.56], [0.88, -1.89, -0.9], [1.66, -0.96, -4.45]]}, {"site": "F", "mean": -1.28, "tensor": [[-1.49, 0, 0], [0, -1.49, 0], [0, 0, -0.85]]}], "infrared_active_frequencies_cm-1": [-124, -48, -33, 60, 93, 98, 133, 158, 159, 211, 222, 268, 332, 359, 361, 383, 388, 408, 473, 519, 539, 579], "permittivity_that_each_adds": null, "other_optical_frequencies_cm-1": [-108, 69, 192, 220, 220, 234, 295, 295, 330, 356, 442, 457, 486, 499, 571, 605, 871, 880], "highest_polar_longitudinal_frequency_cm-1": 789}, "ground_state": {"method": "r²SCAN", "program": "dft", "energy_above_hull_meV_per_atom": 39, "magnetic_order": "none"}, "notes_on_the_results": {"notes": ["The static permittivity is too unsure to count as a result. A vibration at Γ is imaginary, at 124i cm⁻¹, so in r²SCAN the crystal would distort, unless zero-point motion or heat holds it. The ions' response holds only at a minimum. Moving the atoms along the vibration at 124i cm⁻¹ would lower the space group to Cm or C2, or further, depending on how its components are combined. From the electrons and the real vibrations alone, the static permittivity would be 36.4 in the plane of a and b and 28.5 along c, with a mean of 33.8. That leaves out a polar vibration that came out imaginary or at zero, so a real crystal's value may be far higher for a field along that vibration's dipole.", "The lowest optical vibration's kinetic energy is 61% Nb and 33% O, and the highest one's 100% O.", "By site, the lowest vibration's kinetic energy is 59% Nb2, 18% O1 and 16% O2.", "The structure's symmetry forbids piezoelectricity.", "The remaining notes are on the crystal's structure and ground state.", "Another structure of this formula, in space group P4_332, lies 17 meV per atom below the crystal."]}, "run_times": {"this_property": ["r²SCAN DFPT Γ-point phonons, permittivity and Born charges with their ground state (21 atoms, 50 k-points, further k-points of its own for the field's response): 5 s on one H100 GPU."]}}